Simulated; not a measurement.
{"formula": "AgAlSe2", "space_group": "I-42d", "property": "Seebeck coefficient against doping and temperature", "of": {"carriers": "electrons"}, "method": {"name": "Boltzmann equation at a constant relaxation time, on r²SCAN's bands with spin–orbit coupling", "program": "The DFT code and BoltzTraP2 26.3.1", "known_error": "In our only tests with gaps over 1 eV in r²SCAN, on three oxides and TiCoSb, whose gaps reach 2.2 eV, it fell short of all 14 measured coefficients, typically by a third."}, "notes": ["BoltzTraP2 interpolated the bands from 217 k-points that symmetry leaves distinct, and misses further points near the edges by about 1 meV.", "Each mass is that of one parabolic band with as many electrons and the same conductivity or Seebeck coefficient.", "The values without an axis are for grains of all orientations side by side.", "While one sign of carrier conducts, the coefficient depends on how the relaxation time changes with energy, and not on its length. The second set of values has scattering in proportion to the density of states, which in doped crystals missed measurements by more, nearly always falling short, and sometimes had the wrong sign.", "The highest power factor is sought among the dopings of 10¹⁷ to 10²¹ per cm³ that give the coefficient the carriers' own sign, and leave the Fermi level within 0.5 eV of the gap.", "Doping only moves the Fermi level in the static crystal's bands, which is crude at 10²¹ per cm³. Phonon drag and polarons are left out, and whether the crystal can be so doped or so heated isn't calculated.", "The remaining notes are on the crystal's structure and ground state.", "r²SCAN puts Cu's and Ag's filled d levels too high, so such a compound's gap is typically 0.6 to 1.1 eV too narrow, and can close."], "caution": "Some of these results are doubtful; see the notes after them.", "structure": {"cell": {"a": 6.001, "c": 10.935}, "sites": [["Ag", "4a", 0, 0, 0], ["Al", "4b", 0, 0, 0.5], ["Se", "8d", 0.2875, 0.25, 0.125]], "relaxed_in": "r²SCAN", "starting_structure": "a measured one from the Crystallography Open Database"}, "values": {"net_doping_per_cm3": [1e+18, 1e+19, 1e+20, 1e+21], "seebeck_coefficient_microvolt_per_K": {"300 K": [-265, -101, -27, null], "600 K": [-355, -171, -53, null], "900 K": [-411, -221, -79, null]}, "seebeck_coefficient_with_scattering_by_density_of_states_microvolt_per_K": {"300 K": [-216, -66, -9, null], "600 K": [-301, -123, -20, null], "900 K": [-353, -165, -33, null]}, "seebeck_coefficient_by_axis_microvolt_per_K": {"a": {"300 K": [-265, -101, -27, null], "600 K": [-356, -172, -54, null], "900 K": [-411, -221, -79, null]}, "c": {"300 K": [-264, -101, -26, null], "600 K": [-354, -171, -52, null], "900 K": [-410, -220, -78, null]}}, "conductivity_over_relaxation_time_1e18_per_ohm_m_s": {"300 K": [0.16, 1.5, 12, null], "600 K": [0.15, 1.5, 12, null], "900 K": [0.14, 1.4, 11, null]}, "conductivity_over_relaxation_time_by_axis_1e18_per_ohm_m_s": {"a": {"300 K": [0.16, 1.5, 12, null], "600 K": [0.15, 1.4, 12, null], "900 K": [0.14, 1.4, 11, null]}, "c": {"300 K": [0.17, 1.6, 12, null], "600 K": [0.16, 1.5, 12, null], "900 K": [0.15, 1.4, 12, null]}}, "fermi_level_above_the_conduction_band_bottom_eV": {"300 K": [-0.01, 0.09, 0.39, null], "600 K": [-0.08, 0.07, 0.39, null], "900 K": [-0.18, 0.03, 0.37, null]}, "conductivity_mass_in_electron_masses": {"300 K": [0.17, 0.18, 0.24, null], "600 K": [0.18, 0.19, 0.24, null], "900 K": [0.2, 0.2, 0.25, null]}, "seebeck_mass_in_electron_masses": {"300 K": [0.17, 0.17, 0.19, null], "600 K": [0.17, 0.17, 0.19, null], "900 K": [0.18, 0.18, 0.2, null]}, "highest_power_factor_over_relaxation_time_1e10_W_per_m_K2_s": {"300 K": 1.6, "600 K": 4.5, "900 K": 8.0}, "doping_at_that_power_factor_per_cm3": {"300 K": 6e+18, "600 K": 2e+19, "900 K": 3e+19}, "seebeck_coefficient_at_that_power_factor_microvolt_per_K": {"300 K": -136, "600 K": -135, "900 K": -137}, "gap_of_these_bands_eV": 1.75}, "ground_state": {"method": "r²SCAN", "program": "dft", "energy_above_hull_meV_per_atom": 0, "magnetic_order": "none"}, "notes_on_the_results": {"notes": ["The bands have a gap of 1.75 eV, against a gap of 1.79 eV without spin–orbit coupling.", "Within 0.3 eV of their bottom, the conduction bands have minima at Γ (one valley).", "A null Seebeck coefficient at one doping is where the Fermi level would lie over 0.5 eV beyond the gap, which wasn't calculated."]}, "run_times": {"this_property": ["r²SCAN+SOC single point with band energies, 3 runs (8 atoms, 75 k-points): from 14 s (bands at 27 k-points) to 96 s (bands at 108 k-points) on 16 vCPUs (AMD EPYC), summing to 3.0 min.", "r²SCAN+SOC single point with band energies (8 atoms, 75 k-points, bands at 12 k-points): 44 s on 4 vCPUs (AMD EPYC).", "BoltzTraP2, band interpolation and Boltzmann transport (8 atoms, 14 bands, 217 irreducible k-points): 12 s on 4 vCPUs (AMD EPYC).", "BoltzTraP2, band interpolation and search for valleys (8 atoms, 14 bands, 217 irreducible k-points): 9 s on 4 vCPUs (AMD EPYC).", "Together these used 53 vCPU-minutes."]}}